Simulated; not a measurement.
{"formula": "KCuPO4·H2O", "space_group": "P2_1/c", "property": "magnetic ordering temperature, exchange couplings and magnons", "method": {"name": "r²SCAN+U (U = 3 eV on Cu) fit to collinear orders' energies, with a classical Monte Carlo", "program": "The DFT code and UppASD 6.0.2", "known_error": "Our tests had too few crystals with such spins to give its error."}, "notes": ["The couplings are from the energies of collinear orders, with the relaxed crystal held. 16 runs were made, in cells of up to 80 atoms. The k-meshes have 12 to 24 points.", "Without a U, this fit gave KCuF₃ five times its measured temperature, so with spins on Cu its temperatures may be far too high.", "The Curie–Weiss temperature is much rougher than an ordering temperature, and can have the wrong sign where couplings compete.", "A coupling's neighbours are the number of such pairs that an atom of its first site has, on average.", "With the same couplings, quantum spins S would have mean-field and Curie–Weiss temperatures (S + 1)/S times as large as these classical ones.", "With a U the couplings and magnons may still be too strong. Classical spins order too low, which can hide that in the temperature.", "The remaining notes are on the crystal's structure and ground state.", "In our tests on ten oxides and oxychlorides of divalent Cu, the gap in r²SCAN with a U missed measured ones by 0.4 eV on average, and was from 1.0 too narrow to 0.4 too wide.", "r²SCAN+U can choose the wrong magnetic order, or give one to a crystal that really has none."], "caution": "Some of these results are doubtful; see the notes after them.", "values": {"neel_temperature_K": 14, "mean_field_temperature_K": 60, "curie_weiss_temperature_K": -61, "model_keeps_the_order": true, "magnon_bandwidth_meV": 31, "fastest_magnon_speed_km_per_s": 14, "mean_spins_with_what_they_induce_μB": {"Cu": 1.0}, "chief_couplings": [{"pair": "Cu–Cu", "distance_Å": 3.4, "neighbours": 2, "spins": "parallel", "J_meV": -0.06}, {"pair": "Cu–Cu", "distance_Å": 3.42, "neighbours": 2, "spins": "opposed", "J_meV": -7.1}, {"pair": "Cu–Cu", "distance_Å": 4.07, "neighbours": 1, "spins": "opposed", "J_meV": -0.02}, {"pair": "Cu–Cu", "distance_Å": 4.65, "neighbours": 1, "spins": "opposed", "J_meV": 0.34}, {"pair": "Cu–Cu", "distance_Å": 4.99, "neighbours": 1, "spins": "opposed", "J_meV": -1.65}, {"pair": "Cu–Cu", "distance_Å": 5.48, "neighbours": 1, "spins": "opposed", "J_meV": -0.02}]}, "structure": {"cell": {"a": 10.51, "b": 6.793, "c": 6.693, "beta": 93.4}, "sites": [["K", "4e", 0.182, 0.0766, 0.4565], ["Cu", "4e", 0.4933, 0.2045, 0.721], ["H", "4e", 0.0884, 0.6202, 0.3362], ["H", "4e", 0.1015, 0.7205, 0.6685], ["P", "4e", 0.323, 0.5316, 0.4968], ["O", "4e", 0.0481, 0.6711, 0.2115], ["O", "4e", 0.1868, 0.5299, 0.5569], ["O", "4e", 0.3367, 0.1165, 0.8244], ["O", "4e", 0.3671, 0.7417, 0.4441], ["O", "4e", 0.417, 0.0348, 0.1788]], "relaxed_in": "r²SCAN+U (U = 3 eV on Cu)", "starting_structure": "a measured one from the Crystallography Open Database"}, "ground_state": {"method": "r²SCAN+U", "program": "dft", "energy_above_hull_meV_per_atom": 0, "magnetic_order": "antiferromagnetic"}, "notes_on_the_results": {"notes": ["They are fitted to E = −Σ J e·e over pairs of unit vectors, so a positive J favours parallel spins. There are 8 couplings, out to 10.5 Å, which take in those of longer bonds. Of the couplings, 2 are too small to tell from none, and taken as none. The fit has no separate term for 3 bonds within that reach. The fit misses the energies by 0.01 meV per spin, where those energies span 16 meV per spin.", "All of one atom's couplings add up to: Cu +15.4 meV. In such a sum each counts as positive where it favours this order. In the model, parallel spins lie 16 meV per spin above this order, with the structure held.", "In the model this order is stable against every small turn, so no spiral, canting or other order lies lower.", "In one direction its order has next to no stiffness, since its layers or chains are hardly coupled or since couplings cancel, and a lone layer or chain of such spins never quite orders. So the Monte Carlo's figure is only an estimate: the temperature at which the order spreads across the finite sample that was simulated, or across one of its layers. Whether and where the real crystal orders would depend on its anisotropy and on quantum fluctuations, which are left out.", "The magnons are from linear spin-wave theory without anisotropy. The long waves' speed in the slowest direction couldn't be settled."]}, "run_times": {"this_property": ["r²SCAN+U single point, 16 runs (spin-polarised): from 16 s (40 atoms, 24 k-points) to 42 s (80 atoms, 12 k-points) on 16 vCPUs, summing to 7.8 min.", "UppASD, classical Heisenberg Monte Carlo temperature scan with the model's ground state and spin waves (4 spins and 16 couplings per cell, supercells of some thousands of spins): 32 s on 16 vCPUs (Intel Xeon).", "Together these used 2.2 vCPU-hours."]}}